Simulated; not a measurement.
{"material": "amorphous As₄₁Te₅₉", "family": "selector and phase-change alloys", "design": {"base": "Te", "second": "As", "second_percent": 41, "third": null, "third_percent": 0, "fourth": null, "fourth_percent": 0}, "nominal_atomic_percent": {"As": 41.0, "Te": 59.0}, "method": "One cell of this glass, which learned potentials quenched from the melt and DFT then relaxed. One cell's values scatter about the glass's. The melts were cooled under a load, which was chosen to bring six trial glasses near their measured densities. So fast a quench leaves more disorder than a real glass has, and the composition may really crystallise or unmix. VASP then calculated the cells in r²SCAN+rVV10 at one k-point, without spin. A cell counts as relaxed if no force is over 0.15 eV/Å. A learned potential proposes how the ions follow a strain or a field, and directions in which it slides are pinned. That can leave one cell's modulus a fifth too high. The moduli are Voigt's averages, an upper bound. Neighbours are counted within 0.4 Å of the sum of their covalent radii but not across four-membered rings, and their means are over the atoms. The mean bond length averages each kind of bond's median. The formation energy is from the elements' crystals and molecules, whose runs had their own cutoff and k-meshes, with no correction. The electrons' responses are plain r²SCAN's. The spectrum is of independent electrons on a finer mesh, with the empty bands raised by HSE06's shift. Tauc's line is fitted where α is 100,000 to 400,000 per cm. The index is at 1550 nm, from that spectrum alone. The index leaves out the defects' absorption, below the Tauc gap or under 0.25 eV in r²SCAN. A nearly gapless cell's index can be a fifth from the others'.", "check_against_measurements": {"summary": "Against measurements on chalcogenide films and glasses, this method's mean error, and its root-mean-square error in a change, were: density 3% low and 4% (32 cases, and 1 with no value); Young's modulus 14% low and 20% (32 cases); index 7% high and 11% (18 cases); dielectric constant κ 4% high and 24% (8 cases, and 2 with no value); Tauc gap 22% low and 29% (27 cases). Over amorphous materials of all sorts, they were 1% high and 2% for 50 bond lengths, and 1% high and 13% for 53 coordination numbers. Between like materials the Tauc gap did no better than predicting no change. There were too few cases to judge dielectric constant κ. No formation energy or thermal conductivity was compared.", "properties": {"density": {"bar": "met", "least_change_taken_as_resolved": "10%"}, "Young's modulus": {"bar": "missed, with an error in a change of 20%, against a bar of 13% and 44% for predicting no change", "least_change_taken_as_resolved": "22%"}, "refractive index": {"bar": "missed, with an error in a change of 11%, against a bar of 3.5% and 22% for predicting no change", "least_change_taken_as_resolved": "13%"}, "mean bond length": {"bar": "missed, with an error in a change of 2.7% among films, against a bar of 2% and 22% for predicting no change", "least_change_taken_as_resolved": "4%"}, "mean coordination number": {"bar": "missed, with an error in a change of 13% (15% among films), against a bar of 10% and 69% for predicting no change", "least_change_taken_as_resolved": "17%"}}, "failed": {"Tauc gap, between like materials": "an error in a change of 29%, against a bar of 9% and 24% for predicting no change"}}, "atoms_in_the_cell": {"As": 42, "Te": 60}, "density_g_per_cm3": 5.331, "youngs_modulus_gpa": 20.04, "mean_coordination": 2.431, "mean_bond_length_angstrom": 2.646, "formation_energy_ev_per_atom": 0.115, "refractive_index": 4.368, "tauc_gap_ev": 0.637, "bulk_modulus_gpa": 15.808, "shear_modulus_gpa": 7.775, "hse06_gap_between_levels_at_gamma_ev": 0.934, "failures": ["It gave no response to a field. The electrons didn't reach self-consistency."], "structure_from_the_learned_potential": {"cubic_cell_side_angstrom": 14.804, "positions_angstrom": {"As": [[9.25, 0.019, 4.818], [9.198, 4.489, 11.219], [8.56, 2.825, 1.106], [4.44, 0.87, 8.173], [8.168, 8.565, 1.42], [4.938, 13.58, 0.887], [2.948, 11.158, 7.322], [9.374, 6.555, 9.853], [3.403, 1.442, 3.141], [8.819, 14.65, 13.738], [7.909, 5.038, 0.156], [10.27, 13.306, 3.116], [2.192, 14.076, 3.357], [1.871, 13.808, 5.779], [2.916, 8.424, 12.784], [3.711, 4.542, 2.248], [7.877, 14.101, 8.799], [6.378, 7.328, 11.193], [2.663, 6.322, 14.061], [8.97, 6.299, 1.986], [1.27, 2.755, 3.497], [1.379, 4.232, 1.432], [9.96, 3.694, 2.96], [5.024, 0.867, 12.336], [5.103, 11.973, 8.175], [14.133, 9.378, 2.827], [10.273, 14.526, 9.326], [12.84, 5.647, 2.438], [0.309, 8.037, 0.998], [8.155, 3.381, 4.598], [3.933, 7.177, 10.886], [9.231, 11.264, 4.033], [2.677, 12.473, 0.77], [4.578, 13.797, 9.762], [3.532, 5.048, 12.108], [5.372, 13.371, 13.27], [0.459, 6.185, 2.687], [1.841, 7.985, 8.566], [6.738, 2.548, 2.756], [6.807, 11.484, 3.522], [11.792, 6.468, 9.332], [8.888, 8.52, 13.817]], "Te": [[4.215, 4.721, 8.292], [10.905, 1.149, 12.801], [10.983, 4.884, 6.202], [5.541, 10.432, 10.268], [1.653, 9.928, 3.894], [7.149, 5.715, 3.828], [0.086, 14.268, 13.134], [6.312, 8.842, 13.408], [5.166, 2.473, 14.405], [1.595, 1.973, 10.053], [12.627, 0.012, 14.623], [10.839, 7.37, 4.705], [4.662, 6.588, 0.927], [12.609, 12.595, 4.17], [13.556, 11.676, 1.648], [14.558, 7.963, 6.895], [10.507, 2.056, 8.107], [6.709, 11.571, 0.911], [3.683, 8.672, 6.76], [10.387, 9.61, 2.345], [0.586, 2.335, 12.639], [6.426, 8.989, 4.239], [6.928, 1.707, 8.212], [2.832, 5.364, 4.593], [1.934, 13.906, 9.995], [6.624, 4.733, 11.665], [0.109, 0.549, 2.41], [7.335, 14.794, 3.003], [10.426, 9.005, 6.836], [3.109, 12.076, 12.986], [12.996, 2.324, 9.307], [11.338, 13.047, 7.375], [13.191, 12.269, 11.296], [12.888, 3.328, 1.155], [10.165, 5.124, 13.601], [11.816, 10.34, 9.639], [12.534, 4.538, 10.958], [0.166, 5.244, 7.253], [8.347, 5.14, 7.89], [3.365, 10.133, 1.75], [13.491, 4.034, 5.257], [0.254, 0.959, 6.457], [8.158, 12.986, 6.415], [2.832, 1.283, 0.546], [1.632, 10.445, 9.495], [7.607, 9.45, 6.984], [8.866, 12.518, 12.102], [4.538, 3.548, 5.836], [11.769, 1.812, 3.244], [14.519, 10.64, 13.16], [6.073, 6.806, 7.7], [0.412, 8.099, 11.918], [1.091, 5.024, 11.167], [12.864, 7.004, 0.108], [10.268, 10.85, 13.753], [7.6, 1.097, 11.758], [4.472, 14.361, 5.904], [11.765, 8.175, 11.393], [13.955, 13.877, 8.232], [8.283, 10.32, 9.803]]}}, "structure_relaxed_by_dft": {"cubic_cell_side_angstrom": 14.985, "positions_angstrom": {"As": [[9.326, 0.099, 4.591], [9.245, 4.467, 11.325], [8.533, 2.888, 1.041], [4.402, 0.832, 8.174], [8.426, 8.684, 1.35], [4.945, 13.679, 0.834], [3.084, 11.377, 7.628], [9.483, 6.548, 10.008], [3.383, 1.657, 3.202], [8.688, 14.268, 13.418], [8.026, 5.206, 0.168], [10.395, 13.445, 3.024], [2.217, 14.441, 3.278], [1.741, 13.898, 5.654], [3.199, 8.715, 13.094], [3.696, 4.683, 2.439], [7.947, 14.424, 8.677], [6.508, 7.312, 11.294], [2.736, 6.725, 14.516], [9.219, 6.405, 1.985], [1.178, 2.898, 3.51], [1.375, 4.467, 1.515], [9.999, 3.694, 2.901], [5.02, 0.744, 12.502], [5.3, 12.112, 8.472], [14.351, 9.568, 3.056], [10.326, 14.908, 9.256], [12.938, 5.68, 2.48], [0.137, 8.206, 1.116], [8.201, 3.413, 4.55], [3.985, 7.213, 11.247], [9.367, 11.455, 4.029], [2.649, 12.61, 0.828], [4.618, 14.035, 9.878], [3.636, 5.237, 12.717], [5.228, 13.368, 13.363], [0.338, 6.339, 2.818], [1.907, 8.055, 8.69], [6.73, 2.617, 2.706], [6.922, 11.748, 3.499], [11.904, 6.39, 9.384], [9.342, 8.659, 14.011]], "Te": [[4.439, 4.625, 8.463], [10.678, 0.984, 13.173], [11.083, 4.931, 6.05], [5.766, 10.68, 10.639], [1.854, 9.824, 3.863], [7.428, 5.887, 3.911], [14.976, 14.257, 13.555], [6.719, 8.652, 13.58], [5.412, 2.268, 14.613], [1.683, 1.811, 10.211], [12.555, 14.97, 14.887], [11.164, 7.555, 4.878], [4.815, 6.671, 1.134], [12.71, 12.921, 4.218], [13.927, 11.919, 1.926], [14.68, 8.136, 7.222], [10.703, 2.254, 8.037], [6.694, 11.696, 0.906], [3.744, 8.918, 6.944], [10.61, 9.901, 2.244], [0.663, 2.295, 12.778], [6.473, 9.221, 4.202], [6.86, 1.811, 8.199], [2.73, 5.43, 4.784], [1.978, 14.006, 9.854], [6.688, 4.718, 11.799], [0.122, 0.706, 2.285], [7.452, 0.074, 2.727], [10.448, 9.108, 6.994], [2.766, 12.445, 13.146], [13.182, 2.44, 9.252], [11.386, 13.252, 7.456], [13.74, 12.397, 11.716], [13.006, 3.407, 1.111], [10.234, 5.166, 13.693], [11.984, 10.415, 9.797], [12.69, 4.49, 11.038], [14.941, 5.38, 7.453], [8.449, 5.281, 7.956], [3.308, 10.154, 1.545], [13.668, 4.16, 5.277], [0.122, 0.77, 6.518], [8.164, 13.381, 6.275], [2.857, 1.527, 0.569], [1.806, 10.45, 9.787], [7.556, 9.574, 6.738], [9.912, 12.506, 11.722], [4.464, 3.562, 5.933], [11.905, 1.89, 3.175], [14.116, 10.316, 13.496], [6.105, 6.803, 7.837], [0.684, 8.374, 12.199], [1.324, 4.828, 11.554], [12.816, 7.226, 0.27], [10.364, 11.167, 14.417], [7.515, 0.895, 11.686], [4.359, 14.385, 5.966], [12.356, 8.136, 11.329], [14.029, 13.726, 8.19], [8.534, 10.489, 10.197]]}}, "run_times": ["melt and quench on a learned NEP in LAMMPS, and an anneal on PET-MAD-S 1.6, 6 runs (98 to 102 atoms): 855 to 1,251 s each on 4 vCPUs (AMD EPYC, Intel Xeon).", "r²SCAN+rVV10 relaxation in VASP, 6 runs (98 to 102 atoms): 991 to 1,653 s each on 16 vCPUs (AMD EPYC, Intel Xeon).", "r²SCAN response to a field in VASP, with no result, 3 runs: 79 to 4,551 s each on 16 vCPUs (AMD EPYC, Intel Xeon).", "r²SCAN+rVV10 elastic constants in VASP, 6 runs (98 to 102 atoms): 1,029 to 1,365 s each on 16 vCPUs (AMD EPYC, Intel Xeon).", "HSE06 levels in VASP, 4 runs (98 to 102 atoms): 113 to 462 s each on 16 vCPUs (AMD EPYC).", "r²SCAN optical spectrum in VASP, 4 runs (98 to 102 atoms): 667 to 1,013 s each on 16 vCPUs (AMD EPYC).", "r²SCAN response to a field in VASP (98 atoms): 7,473 s on 16 vCPUs (AMD EPYC)."]}